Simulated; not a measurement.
{"formula": "LiGaSe2", "space_group": "Pna2_1", "property": "the band gap in LAK, TASK, mTASK or HLE17, semilocal stand-ins for a hybrid", "method": {"name": "a meta-GGA made for gaps, starting from the crystal as relaxed in r²SCAN", "program": "VASP 6.6.1", "settings": {"functional": "mTASK"}, "run_in": "mTASK", "in_general": "Each meta-GGA is self-consistent on the ground state's structure and magnetic order, without spin–orbit coupling. Against measured gaps, our mean signed errors for s–p semiconductors and for insulators over 4.5 eV were: TASK +0.1 and −0.5 eV, mTASK +0.4 and +0.5, LAK −0.2 and −2.4, HLE17 −0.3 and −1.7, and r²SCAN −0.6 and −2.5. All were low for oxides with empty d shells, and TASK averaged −0.7 in oxides and fluorides. VASP gives the levels, and our own scripts find the band edges. Any check in GPAW calls Libxc through a wrapper of our own for LAK and HLE17, and makes some of its PAW files afresh."}, "values": {"band_gap_in_mTASK_in_eV": 3.87, "excess_of_the_least_direct_gap_over_the_band_gap_in_mTASK_in_eV": 0}, "structure": {"cell": {"a": 6.878, "b": 8.278, "c": 6.591}, "sites": [["Li", "4a", 0.0875, 0.1218, 0], ["Ga", "4a", 0.0729, 0.626, 0.0032], ["Se", "4a", 0.0662, 0.6184, 0.3704], ["Se", "4a", 0.0937, 0.1346, 0.3871]], "relaxed_in": "r²SCAN", "starting_structure": "a measured one from the Crystallography Open Database"}, "notes_on_the_results": {"notes": ["Band gap in mTASK, by VASP, on the structure that r²SCAN gave: 3.87 eV, direct, at Γ.", "Band gap in r²SCAN itself, by our DFT code in the ground state: 2.73 eV, direct, at Γ."]}, "run_times": {"this_calculation": ["VASP, mTASK ground state and band-edge search (16 atoms, 36 k-points): 6.2 min on 16 vCPUs (AMD EPYC)."]}}